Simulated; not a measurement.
{"formula": "InSbS", "space_group": "Cm", "property": "surface energy and band edges", "of": {"face": "(2 0 -1)", "terminations": ["S, with In at 0.81 Å, S at 1.60 Å and In at 1.86 Å beneath it as cut", "Sb, with Sb at 0.48 Å and In at 2.24 Å beneath it as cut"]}, "method": {"name": "r²SCAN+rVV10 on a slab", "program": "dft"}, "notes": ["The cut breaks 3.5 In–Sb (2.86 Å) bonds per nm², for the two new faces together.", "The slab's two sides differ, so its energy and stress are their means, and any pair of numbers is in the order of the terminations.", "The slab is bare and stoichiometric. A learned potential (PET-OMat) chose its cut.", "The values leave out spin–orbit coupling.", "The remaining notes are on the crystal's structure and ground state.", "Without spin–orbit coupling, a narrow gap in r²SCAN+rVV10 of a compound of Sb, Te, Hg or Tl can be too wide as well as too narrow."], "caution": "Some of these results are doubtful; see the notes after them.", "values": {"mean_surface_energy_J_per_m2": null, "ionisation_energy_eV": null, "electron_affinity_eV": null}, "structure": {"cell": {"a": 12.817, "b": 4.022, "c": 7.246, "beta": 116.95}, "sites": [["In", "2a", 0, 0, 0], ["In", "2a", 0.2284, 0, 0.6379], ["Sb", "2a", 0.2304, 0, 0.0294], ["Sb", "2a", 0.8893, 0, 0.2636], ["S", "2a", 0.4455, 0, 0.7499], ["S", "2a", 0.6428, 0, 0.4222]], "relaxed_in": "r²SCAN+rVV10", "starting_structure": "a calculated one from the Alexandria database", "slab": {"atoms": 24, "thickness_A": 23.1, "surface_cell": {"a": 4.02, "b": 7.45, "gamma": 74.3}}}, "ground_state": {"method": "r²SCAN+rVV10", "program": "dft", "energy_above_hull_meV_per_atom": 70, "magnetic_order": "none"}, "notes_on_the_results": {"notes": ["As cut, the slab has an electric field inside, from a polar cut or from charge that passes between its sides, and it wasn't relaxed. Another termination of this face needn't have one. Such a field tilts a slab's levels, and makes its energy depend on its thickness. So its figures are unreliable, and none is given as a value.", "The remaining notes are on the crystal's structure and ground state.", "The crystal lies 70 meV per atom above another structure of this formula, one from our own calculations in space group Pnma."], "on_the_method": {"known_error": "None applies, since it gives no value."}}, "run_times": {"this_property": ["The learned potential PET-OMat, first guess at the structure, which DFT may not use (6 atoms): 7 s on 4 vCPUs (AMD EPYC).", "The learned potential PET-OMat, screening and relaxations of candidate slabs, 5 runs (at most 128 atoms): from 50 s (1 face) to 5.4 min (13 faces) on 16 vCPUs, summing to 10 min.", "r²SCAN+rVV10 single point, 15 runs: from 13 s (24 atoms, 15 k-points, cell with vacuum) to 1.8 min (48 atoms, 56 k-points, cell with vacuum) on 16 vCPUs (AMD EPYC), summing to 10 min.", "r²SCAN+rVV10 single point, 7 runs: from 8 s (6 atoms, 60 k-points) to 39 s (18 atoms, 15 k-points, cell with vacuum) on 4 vCPUs (AMD EPYC), summing to 1.8 min.", "r²SCAN+rVV10 relaxation in a fixed cell, 2 runs (cell with vacuum): 46 s (36 atoms, 6 k-points, 9 steps) and 76 s (54 atoms, 8 k-points, 8 steps) on 16 vCPUs (AMD EPYC).", "r²SCAN+rVV10 single point with band energies (54 atoms, 12 k-points, bands at 17 k-points, cell with vacuum): 1.7 min on 16 vCPUs (AMD EPYC).", "r²SCAN+rVV10 single point with band energies, 2 runs (6 atoms, bands at 1 k-point): 6 s (45 k-points) and 10 s (108 k-points) on 4 vCPUs (AMD EPYC).", "HSE06 single point with band energies (6 atoms, 108 k-points, bands at 6 k-points): 24 s on 16 vCPUs (AMD EPYC).", "HSE06 single point (36 atoms, 6 k-points, cell with vacuum): 99 s on 16 vCPUs (AMD EPYC).", "Together these used 7.2 vCPU-hours.", "These runs were for 6 cuts of its faces together."]}}